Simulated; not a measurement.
{"formula": "LiTlYBr5", "space_group": "C2/c", "property": "electric field gradients and quadrupole couplings", "method": {"name": "r²SCAN+rVV10", "program": "dft", "known_error": "In our tests on 74 crystals, 83 quadrupole couplings of various elements lay typically 10% from the measured ones, and within 25% four times in five, though small ones can be far off."}, "notes": ["The gradients are for atoms at rest. Vzz is the tensor's principal value of largest size. A coupling is the size of eQVzz/h, for the isotope's tabulated quadrupole moment Q (Stone, IAEA, INDC(NDS)-0833, 2021). A site's number counts its element's sites in the structure's order.", "Spin–orbit coupling is left out, which can move the gradients at and beside Tl. In our tests it moved some heavy elements' by next to nothing, and Bi's in Bi₂Se₃ by over half.", "We haven't compared a gradient at Tl with measurement, so the known error doesn't cover it.", "The remaining notes are on the crystal's structure and ground state.", "The gap of a halide in r²SCAN+rVV10 is typically 25 to 35% too narrow, by our tests.", "With spin–orbit coupling a gap in r²SCAN+rVV10 is usually too narrow, so it needn't be nearer the real one than the gap without."], "caution": "Some of these results are doubtful; see the notes after them.", "values": {"sites": {"Li": {"Vzz_1e21_V_per_m2": 0.029, "asymmetry": 0.96, "isotope": "7Li", "quadrupole_coupling_size_MHz": 0.028, "highest_NQR_line_MHz": 0.016}, "Tl": {"Vzz_1e21_V_per_m2": 13.6, "asymmetry": 0.57}, "Y": {"Vzz_1e21_V_per_m2": 2.6, "asymmetry": 0.73}, "Br1": {"Vzz_1e21_V_per_m2": -10.9, "asymmetry": 1.0, "isotope": "79Br", "quadrupole_coupling_size_MHz": 81.7, "highest_NQR_line_MHz": 47.1}, "Br2": {"Vzz_1e21_V_per_m2": 7.84, "asymmetry": 0.58, "Vzz_axis": "at 45° to its shortest bond (to Li)", "isotope": "79Br", "quadrupole_coupling_size_MHz": 58.5, "highest_NQR_line_MHz": 30.9}, "Br3": {"Vzz_1e21_V_per_m2": 8.06, "asymmetry": 0.43, "Vzz_axis": "at 38° to its shortest bond (to Li)", "isotope": "79Br", "quadrupole_coupling_size_MHz": 60.2, "highest_NQR_line_MHz": 31.0}}}, "structure": {"cell": {"a": 8.885, "b": 12.352, "c": 10.121, "beta": 110.23}, "sites": [["Li", "4e", 0, 0.3149, 0.25], ["Tl", "4e", 0, 0.6335, 0.25], ["Y", "4a", 0, 0, 0], ["Br", "4e", 0, 0.9056, 0.25], ["Br", "8f", 0.1239, 0.1984, 0.1164], ["Br", "8f", 0.1867, 0.428, 0.4525]], "relaxed_in": "r²SCAN+rVV10", "starting_structure": "a calculated one from the Alexandria database"}, "ground_state": {"method": "r²SCAN+rVV10", "program": "dft", "energy_above_hull_meV_per_atom": 44, "magnetic_order": "none"}, "notes_on_the_results": {"notes": ["By Löwdin's projections, Br1's p orbital along the axis of Vzz holds 1.87 electrons, and the two across it 1.76 each on average; Br2's p orbital along the axis of Vzz holds 1.80 electrons, and the two across it 1.85 each on average; Br3's p orbital along the axis of Vzz holds 1.79 electrons, and the two across it 1.86 each on average. These counts move charge from anions to cations, so they compare only between sites with like neighbours, and to about 0.03 electron. In our tests an imbalance of under 0.2 electron followed the gradient poorly.", "Where the asymmetry is near 1, Vzz's sign and axis say little."]}, "run_times": {"this_property": ["r²SCAN+rVV10 single point with electric field gradients (16 atoms, 84 k-points): 11 s on 16 vCPUs (Intel Xeon).", "r²SCAN+rVV10 single point (16 atoms, 84 k-points): 9 s on 16 vCPUs (AMD EPYC).", "Together these used 5.3 vCPU-minutes."]}}